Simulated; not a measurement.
{"step": "Ni(CO)3* → Ni(CO)2* + CO*", "face": "NiSi(111)", "about": "Part of a network of reactions for the thermal atomic layer deposition of NiSi on itself. The slab was cut from the crystal at rev-vdW-DF2's lattice (a = 5.156, b = 3.364, c = 5.600 Å), and is 8.2 Å thick, with its lowest 57% of atoms held and Ni and Si outermost. In rev-vdW-DF2 it had the lowest surface energy, by only 1 to 3%, of 39 endings of 9 low-index faces that aren't polar, each in its smallest cell, at chemical potentials midway between those of the film's equilibria with its two neighbouring solids. In rev-vdW-DF2's tests of this slab with Cl, CO and an adatom, a finer k-mesh than the energies' moved an energy of adsorption by up to 0.01 eV (0.8%), a wider cell (where the site was the same) by 0.009 eV (0.7%), and more held layers by 0.03 eV (2.3%), where the percentages are of those energies' mean size.", "method": "Plane-wave PAW DFT in our DFT code. rev-vdW-DF2 made the structures and vibrations, from starts that learned potentials proposed, and r²SCAN+rVV10, optB88-vdW and RPBE are single points on those structures. optB88-vdW is close kin to rev-vdW-DF2, so their agreement shows little, and RPBE has no dispersion, so it binds large fragments too weakly. A star marks what is adsorbed. Each fragment is alone in its cell on a clean face, where a film that grows is crowded and rough. Energies are electronic, with no zero-point energy unless they say so. The slab is Ni42Si48, with its lowest 51 atoms held, in a cell of 1.16 nm² by 25 Å, with a dipole correction. Its k-mesh is 2×2 shifted for structures and 3×3 shifted for energies, which are extrapolated from a Gaussian smearing of 0.2 eV. Each energy had a search for lower electronic states. rev-vdW-DF2's also tested for a magnet, and the other methods have spin only where it found one. Wavenumbers are with the slab held still, so by the reduced mass the stretch of a bond to one of its atoms is too low, by up to about half where that atom is much the lighter. Reactants and products are each at their lowest found, and apart, from runs that aren't among those timed here. Atoms count as bonded within 1.22 times the sum of their covalent radii plus 0.1 Å, and hollows of different stacking aren't told apart.", "search": "The learned potential PET-MAD began 18 scans and 40 guesses with the bonds half made, and refined the lowest, which it also tried at 24 other places. Another learned potential climbed from 32 copies of the lowest tops. DFT tried 2 of the lowest paths, and a lower one may exist. Moves between sites and conformers are taken to be faster than the step. One calculator jumped between all these structures, which is the likely cause of any warning on its trajectory's energy.", "known_errors": ["Against 15 barriers of small molecules on Ru, Rh, Ir and NiAl, derived from measurements (three are those of functionals that match molecular beams, one of them RPBE), the mean absolute error was 0.41 eV (46% of the mean size) in rev-vdW-DF2, 0.50 (55%) in r²SCAN+rVV10, 0.35 (39%) in optB88-vdW and 0.16 (18%) in RPBE. On average rev-vdW-DF2 put the 7 from the gas 0.56 eV (77%) too low, the 5 splittings on the surface 0.29 eV (31%) too low and the 3 recombinations 0.28 eV (22%) too high. In rev-vdW-DF2, 29 differences between them of over 0.2 eV (0.87 on average) were 58% off, and 86% had the right sign. So rev-vdW-DF2 missed our pass mark (0.2 eV and 25%, with differences under 50% off and 85% right in sign). RPBE met it. Trends between faces are barely tested. No measured case had a halogen, a precursor or a large ligand, or was on Mo or a silicide.", "In all 26 whole reactions that were checked against tabulated enthalpies (of metal halides, carbonyls and RuO₄), all four methods put the way from the gaseous precursor to the film too far uphill, by a mean 1.6 to 1.9 eV a molecule (47% to 57% of the mean size). Their spread doesn't show this error, and how it's shared among the steps is unknown.", "A random 162 steps were searched again on PET-MAD alone, about three times as hard and from another seed. In rev-vdW-DF2 its top was over 0.1 eV lower (about 14% of a typical barrier) in 24, and that much higher in 11. Only 10 of the lower ones were converged saddles that lead to the products, and those were at most 0.5 eV lower.", "As a test of the program alone, VASP made r²SCAN+rVV10 single points on the same structures for 1099 steps of smaller fragments without spin. Its barriers differed from our DFT code's by a mean 0.004 eV (0.6% of their mean size), and by at most 0.03."], "outcome": "The top is a saddle that was converged on DFT's forces, with a negative curvature along its mode. DFT relaxations from its two sides gave the structures before and after it. Those could stop at 0.05 eV/Å, so either may be a shelf and no true minimum.", "top_above_the_reactants_eV": {"rev-vdW-DF2": 0.0, "r²SCAN+rVV10": 0.0, "optB88-vdW": 0.0, "RPBE": -0.01, "range": "0.01 eV, of values near zero (0.00 eV without RPBE)"}, "reaction_energy_eV": {"rev-vdW-DF2": -0.38, "r²SCAN+rVV10": -0.34, "optB88-vdW": -0.4, "RPBE": -0.56, "range": "0.22 eV, 52% of their mean size (0.06 eV without RPBE)", "signs": "agree"}, "rates": {"about": "By transition-state theory, at kT/h over the highest in free energy of the top and the two sides, with no tunnelling, diffusion or count of equivalent paths. Where two fragments meet, a constant is per site, and is to be multiplied by both coverages. The adsorbate's atoms vibrate harmonically on a rigid slab, with imaginary modes and those under 50 cm⁻¹ raised to that, which understates the entropy of what is loosely bound.", "°C": [200, 300, 400], "forward": {"rev-vdW-DF2_zero_point_change_to_the_top_eV": -0.01, "rev-vdW-DF2_prefactor_over_the_top_at_300_°C_per_s": "2.7e+12", "log10_rate_constant_per_s": {"rev-vdW-DF2": [12.5, 12.5, 12.5], "r²SCAN+rVV10": [12.5, 12.5, 12.5], "optB88-vdW": [12.5, 12.5, 12.5], "RPBE": [12.6, 12.5, 12.5], "range": [0.1, 0.0, 0.0], "range_without_RPBE": [0.0, 0.0, 0.0]}}, "backward": {"rev-vdW-DF2_zero_point_change_to_the_top_eV": -0.01, "rev-vdW-DF2_prefactor_over_the_top_at_300_°C_per_s": "2.0e+12", "log10_rate_constant_per_s": {"rev-vdW-DF2": [8.4, 9.1, 9.6], "r²SCAN+rVV10": [8.8, 9.4, 9.8], "optB88-vdW": [8.1, 8.9, 9.4], "RPBE": [6.5, 7.5, 8.3], "range": [2.3, 1.9, 1.5], "range_without_RPBE": [0.7, 0.5, 0.4]}}}, "in_rev-vdW-DF2": {"apart": {"Ni(CO)3*": "Ni to 1 Ni and 3 Si; C to 1 Si; C to 1 Ni", "Ni(CO)2*": "Ni to 2 Ni and 3 Si", "CO*": "C to 2 Si"}, "along_the_path": {"before": {"eV_against_the_top_on_the_structures_mesh": 0.0, "parting_Ni1–C6_Å": 2.1, "bonded": "Ni to 1 Ni and 3 Si; C to 1 Si; C to 1 Ni"}, "top": {"eV_against_the_top_on_the_structures_mesh": 0.0, "parting_Ni1–C6_Å": 2.2, "bonded": "Ni to 1 Ni and 3 Si; C to 1 Si; C to 1 Ni"}, "after": {"eV_against_the_top_on_the_structures_mesh": -0.22, "parting_Ni1–C6_Å": 2.99, "bonded": "Ni to 2 Ni and 3 Si; C to 1 Ni"}}, "at_the_top": {"bonds_to_the_slab_Å": {"Ni1–Si(s)": [2.35, 2.38, 2.75], "Ni1–Ni(s)": [2.55], "C4–Si(s)": [2.02], "C6–Ni(s)": [1.83]}, "own_bonds_Å": {"Ni1–C2": 1.8, "C2–O3": 1.15, "Ni1–C4": 1.93, "C4–O5": 1.18, "Ni1–C6": 2.2, "C6–O7": 1.16}, "bader_charge_e": -0.8, "bader_charges_e": {"Ni1": 0.18, "C2": 0.96, "O3": -1.09, "C4": 0.45, "O5": -1.05, "C6": 0.84, "O7": -1.08}, "work_function_eV": {"clean": 4.92, "with_it": 5.25}, "d_band_centre_of_the_bonded_atoms_when_clean_eV": -2.02, "largest_move_of_a_slab_atom_Å": 0.23, "wavenumbers_cm-1": "61i 54 64 75 79 104 137 146 212 269 317 366 370 381 398 425 438 471 1791 1915 2031", "structure_Å": "Ni1 0.00 0.00 0.93; C2 0.27 1.31 2.14; O3 0.40 2.12 2.95; C4 1.34 -1.14 1.73; O5 1.54 -1.56 2.82; C6 -2.03 -0.25 1.74; O7 -2.24 -0.48 2.86; Si(s) -0.47 1.66 -0.65; Si(s) -0.74 -1.90 -0.28; Ni(s) -2.35 0.00 -0.04; Si(s) 2.38 -1.01 0.01"}}, "run_times": ["a search for a fragment's poses with the learned potential PET-MAD (97 atoms): 1,119 s on 16 vCPUs (AMD EPYC).", "a search for a step's saddles with the learned potential PET-MAD (97 atoms): 947 s on 16 vCPUs (AMD EPYC).", "rev-vdW-DF2 search for a saddle and its ends in our DFT code, with the learned potential PET-MAD choosing the steps, 2 runs (97 atoms): 582 to 753 s each on 16 vCPUs (AMD EPYC).", "rev-vdW-DF2 relaxation of a slab in our DFT code (90 atoms): 40 s on 16 vCPUs (AMD EPYC).", "rev-vdW-DF2 single point on a slab in our DFT code, with a search for lower electronic states, 3 runs (90 to 97 atoms): 27 to 435 s each on 16 vCPUs (AMD EPYC).", "r²SCAN+rVV10 single point on a slab in our DFT code, with a search for lower electronic states, 2 runs (90 to 97 atoms): 126 to 215 s each on 16 vCPUs (AMD EPYC).", "optB88-vdW single point on a slab in our DFT code, with a search for lower electronic states, 2 runs (90 to 97 atoms): 44 to 102 s each on 16 vCPUs (AMD EPYC).", "RPBE single point on a slab in our DFT code, with a search for lower electronic states, 2 runs (90 to 97 atoms): 29 to 54 s each on 16 vCPUs (AMD EPYC).", "searches for saddles and their ends with a learned potential, and not DFT (97 atoms): 18 s on one shared H100.", "rev-vdW-DF2 force constants of an adsorbate by finite differences in our DFT code, 2 runs (97 atoms): 335 to 498 s each on 16 vCPUs (AMD EPYC)."]}